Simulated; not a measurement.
{"formula": "Cu3Ga3Te4Se2", "space_group": "C2", "property": "band gap under pressure", "method": {"name": "r²SCAN+rVV10, from cells of slightly less and more volume with the shape and atoms relaxed, at 0 K", "program": "dft", "known_error": "In our tests of r²SCAN on nine mostly stiff crystals without moments, the gap's dE/d ln V was on average 1.0 eV from the measured one and its dE/dP 7 meV per GPa, though a soft crystal's error per GPa can be many times that."}, "notes": ["The slopes leave out spin–orbit coupling, which can change them.", "The remaining notes are on the crystal's structure and ground state.", "r²SCAN+rVV10 puts Cu's and Ag's filled d levels too high, so such a compound's gap is typically 0.6 to 1.1 eV too narrow, and can close.", "With spin–orbit coupling a gap in r²SCAN+rVV10 is usually too narrow, so it needn't be nearer the real one than the gap without."], "caution": "The crystal's structure or ground state is in some doubt; see the notes after the results.", "values": {"gap_slope_with_pressure_meV_per_GPa": 65.1, "gap_slope_with_log_volume_eV": -4.03, "least_direct_gap_slope_with_log_volume_eV": -4.03, "hydrostatic_bulk_modulus_GPa": 61.9}, "structure": {"cell": {"a": 35.382, "b": 5.875, "c": 5.86, "beta": 99.27}, "sites": [["Cu", "4c", 0.0363, 0, 0.2854], ["Cu", "4c", 0.1253, 0.5145, 0.3844], ["Cu", "4c", 0.2057, 0.5201, 0.9399], ["Ga", "4c", 0.0385, 0.498, 0.7887], ["Ga", "4c", 0.1246, 0.9961, 0.865], ["Ga", "4c", 0.2066, 0.9907, 0.4686], ["Te", "4c", 0.0812, 0.2501, 0.5629], ["Te", "4c", 0.0811, 0.7529, 0.0913], ["Te", "4c", 0.1663, 0.2633, 0.1652], ["Te", "4c", 0.2499, 0.2538, 0.7637], ["Se", "2a", 0, 0.2501, 0], ["Se", "2b", 0, 0.7478, 0.5], ["Se", "4c", 0.1649, 0.7494, 0.6637]], "relaxed_in": "r²SCAN+rVV10", "starting_structure": "a calculated one from the Materials Project"}, "ground_state": {"method": "r²SCAN+rVV10", "program": "dft", "energy_above_hull_meV_per_atom": 17, "band_gap_eV": 0.65, "band_gap_with_spin_orbit_eV": 0.52, "magnetic_order": "none"}, "notes_on_the_results": {"notes": ["With 2% less and more volume (steps of 0.02 in ln V), and the shape and atoms relaxed, the pressure changes by +1.30 and −1.18 GPa, which is a bulk modulus of 61.9 GPa. Each 1% of volume changes a by 0.34%, b by 0.33% and c by 0.33%, and the angles too.", "The r²SCAN+rVV10 gap changes by +81 meV when squeezed and by −81 meV when stretched, so dE/d ln V is −4.03 eV and dE/dP is 65.1 meV per GPa.", "The gap stays direct, so the least direct gap has nearly the same slope.", "The remaining notes are on the crystal's structure and ground state.", "The ground state's band edges weren't searched for again with spin–orbit coupling, so its gap with that may be too wide."]}, "run_times": {"this_property": ["r²SCAN+rVV10 relaxation in a fixed cell, 7 runs (24 atoms, 80 k-points): from 45 s (1 step) to 2.7 min (4 steps) on 16 vCPUs (AMD EPYC), summing to 11 min.", "r²SCAN+rVV10 single point with band energies, 3 runs (24 atoms, 42 k-points, bands at 39 k-points): 40 to 44 s each on 16 vCPUs (AMD EPYC), summing to 2.1 min.", "Together these used 3.5 vCPU-hours."]}}